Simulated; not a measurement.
{"formula": "SrCuOSe", "space_group": "P6_3mc", "property": "relaxed structure and formation energy", "method": {"name": "r²SCAN", "program": "dft", "known_error": "On compounds other than oxides and halides in our tests, it missed measured formation enthalpies by 0.06 eV per atom and volumes by 1.6% on average. Its competing phases and elements may have used any of our builds. Put on one zero, their energies agreed within 0.13 meV per atom in nine of ten, but about one magnetic run in fifty ended in another state."}, "notes": ["A learned potential took the relaxation's first steps, and DFT finished it. No distortion of lower symmetry was looked for, except any that an order of spins or orbitals brings, so the crystal may be unstable against one.", "The hull is built from a list of measured and predicted phases of these elements, in the same method. Most of those were relaxed by a learned potential and then loosely by DFT, which in a few left the potential's cell as it was.", "In our tests the cohesive energies of 22 transition metals missed by 0.4 eV per atom on average, and a compound carries its elements' errors in proportion.", "The states at the Fermi level are averaged over about 0.1 eV.", "Our list of phases has no other structure of this formula, so none was compared.", "r²SCAN binds monovalent Cu in oxides too weakly against divalent Cu and the metal, by about 0.1 eV for each Cu atom in our test against measurement. So it makes Cu₂O unstable against CuO and Cu, though the real one is stable."], "caution": "Some of these results are doubtful; see the notes after them.", "values": {"formation_energy_eV_per_atom": -1.554, "energy_above_hull_meV_per_atom": 104, "cohesive_energy_eV_per_atom": 4.32, "band_gap_eV": 0.0, "states_at_fermi_level_per_eV_per_atom": 0.66, "unenhanced_sommerfeld_coefficient_mJ_per_K2_per_mol_of_atoms": 1.55, "density_g_per_cm3": 5.17, "volume_Å3_per_atom": 19.78, "magnetic_order": "ferromagnetic", "kind_of_order_is_decided_in_this_method": false, "net_moment_μB_per_formula_unit": 0.54, "dimensions_of_bonding": 3, "is_polar": true, "nearest_neighbours_Å": {"Cu–O": 1.9, "Sr–O": 2.39, "Cu–Se": 2.43}, "neighbours": {"Sr": "3 O at 2.39 Å and 4 Se at 3.34 Å", "Cu": "1 O at 1.90 Å and 3 Se at 2.43 Å [CuOSe₃ tetrahedron]", "O": "1 Cu at 1.90 Å and 3 Sr at 2.39 Å", "Se": "3 Cu at 2.43 Å and 4 Sr at 3.34 Å"}, "shortest_distances_of_other_pairs_Å": {"Sr–Cu": 3.44, "Sr–Sr": 3.98, "Cu–Cu": 3.98}, "lowest_mixture_of_other_formulas": [{"formula": "Sr2Cu3O2Se2", "space_group": "I4/mmm", "share_of_atoms": 0.75, "formation_energy_eV_per_atom": -1.478, "structure_is_from": "Alexandria"}, {"formula": "SrSeO3", "space_group": "P2_1/m", "share_of_atoms": 0.139, "formation_energy_eV_per_atom": -2.052, "structure_is_from": "the Materials Project"}, {"formula": "SrSe", "space_group": "Fm-3m", "share_of_atoms": 0.111, "formation_energy_eV_per_atom": -2.376, "structure_is_from": "the Materials Project"}], "energy_above_that_mixture_meV_per_atom": 104}, "structure": {"cell": {"a": 3.981, "c": 11.528}, "sites": [["Sr", "2b", "1/3", "2/3", 0], ["Cu", "2a", 0, 0, 0.2225], ["O", "2a", 0, 0, 0.058], ["Se", "2b", "1/3", "2/3", 0.2899]], "relaxed_in": "r²SCAN", "before_relaxation": {"source": "a calculated one from the Alexandria database", "space_group": "P6_3mc", "cell": {"a": 4, "c": 11.715}, "sites": [["Sr", "2b", "1/3", "2/3", 0], ["Cu", "2a", 0, 0, 0.2209], ["O", "2a", 0, 0, 0.0567], ["Se", "2b", "1/3", "2/3", 0.2903]]}}, "notes_on_the_results": {"notes": ["Through its 3 O and 4 Se, Sr shares edges with 6 Sr and 6 Cu, and corners with 6 Sr and 3 Cu. Through its 1 O and 3 Se, Cu shares edges with 6 Sr, and corners with 3 Sr and 6 Cu (Cu–Se–Cu 110°).", "The formation energy is relative to fcc Sr (ferromagnetic in r²SCAN, unlike the real metal; the moments lower that metal by about 8 meV per Sr atom), fcc Cu, O₂ molecules and trigonal Se.", "The magnetic order is undecided, since the lowest states are too close to rank with confidence. DFT often gives a metal weak moments that the real one lacks, so this one's may not be real."]}, "run_times": {"relaxation_and_ground_state": ["The learned potential PET-MAD, first guess at the structure, which DFT may not use (8 atoms): 12 s on 4 vCPUs (AMD EPYC).", "r²SCAN single point, 11 runs (8 atoms): from 12 s (400 k-points, light settings) to 45 s (882 k-points, spin-polarised) on 4 vCPUs, summing to 4.3 min.", "r²SCAN single point, 6 runs (spin-polarised): from 13 s (16 atoms, 200 k-points, light settings) to 32 s (16 atoms, 441 k-points) on 16 vCPUs (AMD EPYC), summing to 2.1 min.", "r²SCAN relaxation, 2 runs (8 atoms, spin-polarised): 18 s (400 k-points, 6 steps) and 37 s (882 k-points, 5 steps) on 16 vCPUs (AMD EPYC).", "r²SCAN single point with band energies (8 atoms, 882 k-points, bands at 152 k-points, spin-polarised): 25 s on 16 vCPUs (AMD EPYC).", "Together these used 73 vCPU-minutes."]}}